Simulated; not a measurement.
{"formula": "Ca(OH)2", "space_group": "P-3m1", "property": "the elastic constants, and the bulk, shear and Young's moduli", "method": {"name": "small strains, starting from the crystal as relaxed in rev-vdW-DF2", "program": "VASP 6.6.1", "run_in": "rev-vdW-DF2", "as_run": ["VASP strained the relaxed crystal, in rev-vdW-DF2."], "by_quantity": ["bulk modulus: rev-vdW-DF2, Hill's mean"], "in_general": "The cell is strained slightly along each independent direction, its atoms are relaxed, and the elastic constants are read from the stresses, in the ground state's own method and magnetic order. The moduli are Hill's means for a dense polycrystal at 0 K. They say how a perfect crystal gives at first, and nothing of when it yields or breaks. Our DFT code, VASP or ABINIT gives the forces and stresses, and our own scripts fit the constants to them. Outside our DFT code they also relax the atoms, and they correct VASP's stress for its cutoff."}, "notes": ["VASP strained the relaxed crystal, in rev-vdW-DF2."], "values": {"bulk_modulus_in_GPa": 37, "shear_modulus_in_GPa": 23, "Young's_modulus_in_GPa": 57}, "structure": {"cell": {"a": 3.582, "c": 4.828}, "sites": [["Ca", "1a", 0, 0, 0], ["O", "2d", "1/3", "2/3", 0.2375], ["H", "2d", "1/3", "2/3", 0.4392]], "relaxed_in": "rev-vdW-DF2", "starting_structure": "a measured one from the Crystallography Open Database"}, "notes_on_the_results": {"notes": ["Elastic constants in GPa (atoms relaxed under strains of about 1%, x along a and y in the plane of a and b): C₁₁ = 105, C₁₂ = 32.1, C₁₃ = 11.6, C₃₃ = 46.8, C₄₄ = 12.6, C₁₄ = −0.9.", "A polycrystal, by Hill's mean: bulk modulus 37.1 GPa, shear modulus 22.7 GPa, Young's modulus 56.6 GPa, Poisson's ratio 0.25."]}, "run_times": {"this_calculation": ["The learned potential PET-OMat, finite-difference Hessian to precondition DFT's relaxation, 5 runs (5 atoms): 9 to 12 s each on 4 vCPUs (AMD EPYC), summing to 52 s.", "VASP, rev-vdW-DF2 relaxation in a fixed cell for the elastic constants, 5 runs (5 atoms, 384 k-points): from 20 s (1 step) to 70 s (3 steps) on 16 vCPUs (AMD EPYC), summing to 4.0 min.", "Together these used 67 vCPU-minutes."]}}